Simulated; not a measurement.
{"material": "amorphous SiO₂/largely crystalline HfO₂ with an oxide layer of Ho, at 10.9×10¹⁴ cations/cm²", "family": "thinner and thicker dipole layers between amorphous silica and largely crystalline hafnia", "design": {"dopant": "Ho", "codopant": null, "share": 50, "cations": 12}, "added_cations_1e14_per_cm2": {"Ho": 10.88}, "method": "Learned potentials made this structure. NEP89 quenched the two films, and PET-MAD relaxed them, and then, with every mass set to 25 u, melted the middle of the stack at 5000 K, held it at 3200 K for 4.5 ps, cooled it to 1400 K in 9 ps and then to 100 K, and relaxed it. r²SCAN in our DFT code at 500 eV (PAW, Γ point, dipole correction) then relaxed it for up to 12 steps, towards 0.12 eV/Å. Atoms tagged 0 stayed where the potentials put them, and those tagged 2 moved as one body. The undoped stacks' and crystalline oxides' values were calculated beforehand in our DFT code, with the same PAW files. A threshold shift is the vacuum step of a blank, which is the same stack with a layer of HfO₂, less this stack's. The learned potential is poor for open 4f shells, so it melted Y in place of Ho, and only the DFT relaxation tells the two apart. There Ho is trivalent, with its 4f electrons held in the core, so their levels are left out of the gap. The blank's layer has as many cations as this one. What HSE06 adds to the blank is taken from a blank with eight. No cell was tested for whether bonds still join the silica to the hafnia.", "check_against_measurements": "At this dose the method failed its check. With La, Al and Y, mean shifts from the blank were 0.37 V off, where predicting no shift gives 0.29, though the three came out in the measured order. From the stack with no layer, which wasn't the check's zero, they were 0.20 V off. The measured values were interpolated or scaled from other doses, and the other elements and quantities are unchecked at this one. No measured shift was compared for Ho.", "limits": "There is no silicon channel, gate metal or fixed charge, and the layer was put at the interface by hand. The potentials have no explicit long-range electrostatics. PET-MAD's energies favour large dipoles more than r²SCAN's do, so it probably exaggerates differences between layers. The slab's free faces can set its gap. The melt's height is fixed by an assumed volume for each oxide, which the added thickness mostly repeats.", "note": "This is one small glass. Its step scatters from glass to glass by 0.6 to 1.2 V, depending on the layer, so only the mean of many is a prediction. A state's shares are as our DFT code divides it among the atoms, and another division would give other shares.", "caution": "Some of these results are doubtful; see the notes after them.", "zero_of_the_shifts": "The blank only adds HfO₂ to HfO₂, which should shift nothing, yet its vacuum step lies 0.41 ± 0.05 V from that of the stack with no layer, for an unknown cause. So the zero of these shifts is unsure by about that much, and those from the blank were mostly more negative than the measured ones.", "threshold_shift_of_all_cells_V": {"mean": -0.715, "standard_error": 0.075, "cells": 128, "mean_from_the_stack_with_no_layer": -0.305}, "r2SCAN": {"vacuum_step_hafnia_less_silica_eV": -0.334, "slab_gap_eV": 3.942, "highest_filled_state_shares": {"O": 0.95, "Si": 0.0, "Hf": 0.05, "Ho": 0.0}, "lowest_empty_state_shares": {"O": 0.63, "Si": 0.05, "Hf": 0.16, "Ho": 0.16}, "threshold_shift_V": -1.192, "largest_force_left_eV_per_angstrom": 0.093, "dopants": {"Ho": {"effective_coordination_number": 4.87, "oxygen_bond_angstrom": 2.213, "share_of_its_oxygens_on_Si": 0.39, "share_of_its_oxygens_on_Hf": 0.47}}, "Si_O_Si_bridges": 41, "oxygens_on_one_Si": 14, "O_O_bonds": 0}, "structure_from_the_learned_potentials": {"cell_angstrom": [10.5, 10.5, 31.0], "elements": "O O Si Si O O O O O Si O O O Si Si Si O O Si O Si O O Si O Si O Si O O O O O O O Si Si O Si O Si Si Si O O O Si Si O Si O O O O Si O O Si O O O O O O Si O O O O O Si O Hf O O O O Hf Hf Hf O O O O O Hf O Hf O Hf O O O O Hf Hf O O Hf O O O Hf Hf Hf O O O O Hf O O Hf O O Hf Hf O O O O O O O O Hf O Hf O O O O Hf O O O Hf Hf O Hf O O Hf O O Ho Ho O Ho O O Ho O O O O Ho Ho O Ho O O O O O Ho O Ho O Ho O Ho Ho O", "tags": "010111000101001111101011001110110110000000100001010000011011101101010011221212221111212121112222121211121222112221121122122111121112122122211212111111111111111111111111111111", "positions_angstrom": [[4.548, 9.423, 6.47], [9.699, 3.696, 9.556], [1.286, 8.733, 9.079], [2.328, 2.213, 9.418], [1.651, 7.96, 12.834], [3.236, 1.694, 10.733], [8.358, 1.677, 8.64], [8.595, 7.397, 7.934], [8.01, 4.345, 7.745], [4.802, 5.621, 10.332], [7.079, 8.586, 5.98], [0.392, 2.158, 11.419], [4.397, 6.359, 8.857], [4.321, 5.8, 7.36], [5.848, 0.204, 12.59], [4.655, 0.108, 15.17], [8.75, 8.844, 10.056], [7.46, 7.706, 12.073], [7.615, 6.217, 11.373], [0.946, 1.65, 8.622], [9.348, 7.45, 9.362], [2.76, 8.645, 8.392], [5.966, 1.43, 9.885], [4.031, 4.602, 14.551], [8.089, 6.135, 5.754], [7.242, 4.876, 6.401], [6.005, 0.396, 14.23], [4.856, 2.296, 10.697], [5.267, 1.73, 12.197], [6.336, 0.711, 5.498], [4.058, 6.325, 11.554], [3.083, 3.863, 13.456], [6.229, 2.314, 7.538], [4.763, 9.566, 12.365], [3.891, 3.94, 16.032], [0.662, 1.818, 7.011], [0.393, 9.435, 6.404], [3.767, 2.085, 8.472], [6.037, 2.273, 5.94], [2.039, 2.406, 6.436], [8.977, 3.139, 8.209], [6.831, 1.205, 8.538], [0.862, 9.198, 12.17], [0.237, 0.528, 6.105], [6.647, 10.227, 7.917], [4.456, 2.57, 5.799], [3.451, 2.866, 7.055], [8.3, 9.025, 11.615], [1.895, 8.942, 5.962], [0.364, 3.633, 10.696], [9.952, 2.892, 6.926], [6.951, 3.549, 5.428], [3.434, 4.455, 7.337], [9.718, 8.455, 5.811], [8.378, 7.651, 6.346], [4.773, 3.902, 10.44], [1.824, 3.686, 9.874], [3.227, 8.516, 6.818], [7.386, 10.366, 11.994], [9.144, 0.755, 14.928], [1.176, 0.011, 13.096], [3.613, 6.975, 6.49], [5.555, 4.774, 14.039], [6.393, 5.911, 10.395], [6.135, 9.835, 6.42], [8.91, 6.294, 10.404], [0.512, 7.299, 9.256], [9.723, 9.132, 12.385], [0.296, 9.447, 8.017], [5.799, 5.492, 6.794], [7.196, 4.622, 14.011], [1.3, 9.412, 10.576], [1.524, 0.144, 24.042], [5.359, 8.898, 23.563], [4.013, 3.627, 21.718], [0.155, 0.147, 25.515], [3.756, 2.006, 19.738], [9.361, 1.893, 25.142], [1.523, 7.144, 24.041], [9.361, 8.892, 25.145], [1.094, 1.5, 16.767], [8.542, 3.212, 17.135], [6.51, 0.142, 21.81], [9.12, 0.265, 21.546], [5.404, 7.147, 25.521], [8.864, 8.965, 17.629], [8.216, 0.143, 25.57], [5.114, 5.39, 21.44], [2.636, 1.894, 23.758], [2.577, 3.689, 20.213], [0.466, 5.266, 16.081], [1.182, 1.85, 19.879], [0.156, 7.146, 25.515], [8.215, 3.644, 25.569], [4.108, 8.892, 25.146], [6.772, 7.144, 24.047], [6.599, 8.879, 19.846], [0.108, 5.399, 23.558], [10.374, 1.862, 21.457], [7.884, 1.894, 23.759], [1.469, 8.885, 19.94], [6.523, 7.157, 21.822], [10.436, 5.392, 21.348], [1.523, 3.644, 24.041], [7.691, 7.038, 20.004], [8.215, 7.143, 25.572], [5.404, 0.146, 25.519], [7.884, 5.395, 23.758], [4.011, 7.148, 21.649], [5.109, 1.905, 21.4], [7.886, 8.893, 23.759], [5.404, 3.646, 25.521], [4.108, 5.393, 25.147], [4.001, 0.175, 21.595], [1.269, 3.66, 21.832], [4.108, 1.892, 25.148], [7.796, 3.628, 20.243], [3.003, 7.26, 18.025], [0.109, 8.898, 23.558], [5.358, 5.398, 23.564], [7.845, 0.149, 17.763], [0.155, 3.645, 25.513], [2.963, 3.644, 25.569], [10.4, 8.891, 16.497], [6.529, 1.943, 19.896], [7.754, 0.25, 20.071], [6.532, 3.644, 21.888], [6.773, 0.143, 24.047], [9.228, 3.673, 21.653], [9.053, 5.079, 19.41], [2.93, 10.495, 18.083], [2.964, 0.143, 25.57], [2.563, 0.12, 20.135], [0.108, 1.898, 23.556], [2.637, 8.894, 23.755], [2.118, 3.625, 18.151], [9.36, 5.394, 25.143], [6.772, 3.644, 24.047], [5.357, 1.899, 23.563], [2.598, 7.158, 20.152], [1.267, 0.259, 21.88], [2.962, 7.143, 25.568], [5.226, 8.894, 21.438], [2.636, 5.394, 23.757], [9.128, 9.064, 19.548], [1.076, 4.923, 13.853], [7.489, 1.615, 16.062], [1.272, 7.018, 21.881], [3.775, 7.747, 13.152], [1.256, 5.481, 19.826], [4.292, 9.027, 15.309], [9.402, 1.978, 13.169], [7.72, 5.091, 12.521], [3.306, 0.973, 14.82], [0.277, 4.717, 11.873], [9.163, 6.976, 21.313], [10.397, 8.892, 21.395], [0.024, 2.678, 18.087], [7.671, 3.06, 14.155], [8.915, 5.362, 16.935], [3.963, 8.89, 19.858], [5.216, 0.715, 16.589], [9.067, 1.993, 19.706], [3.206, 6.04, 14.715], [0.646, 2.791, 14.049], [2.427, 5.471, 17.03], [7.838, 5.548, 15.134], [4.274, 8.961, 17.704], [3.772, 5.331, 19.867], [3.242, 1.958, 17.17], [6.541, 5.351, 19.927], [2.351, 1.874, 12.914], [0.656, 0.018, 15.366], [7.953, 7.21, 17.872]]}, "structure_after_r2SCAN": {"cell_angstrom": [10.5, 10.5, 31.0], "elements": "O O Si Si O O O O O Si O O O Si Si Si O O Si O Si O O Si O Si O Si O O O O O O O Si Si O Si O Si Si Si O O O Si Si O Si O O O O Si O O Si O O O O O O Si O O O O O Si O Hf O O O O Hf Hf Hf O O O O O Hf O Hf O Hf O O O O Hf Hf O O Hf O O O Hf Hf Hf O O O O Hf O O Hf O O Hf Hf O O O O O O O O Hf O Hf O O O O Hf O O O Hf Hf O Hf O O Hf O O Ho Ho O Ho O O Ho O O O O Ho Ho O Ho O O O O O Ho O Ho O Ho O Ho Ho O", "tags": "010111000101001111101011001110110110000000100001010000011011101101010011221212221111212121112222121211121222112221121122122111121112122122211212111111111111111111111111111111", "positions_angstrom": [[4.548, 9.423, 6.47], [9.728, 3.691, 9.539], [1.286, 8.733, 9.079], [2.316, 2.227, 9.419], [1.797, 8.11, 12.874], [3.264, 1.723, 10.71], [8.358, 1.677, 8.64], [8.595, 7.397, 7.934], [8.01, 4.345, 7.745], [4.839, 5.62, 10.307], [7.079, 8.586, 5.98], [0.584, 2.176, 11.288], [4.397, 6.359, 8.857], [4.321, 5.8, 7.36], [5.934, 0.178, 12.431], [4.897, 0.009, 14.996], [8.79, 8.8, 10.028], [7.572, 7.599, 12.067], [7.678, 6.133, 11.292], [0.946, 1.65, 8.622], [9.369, 7.421, 9.337], [2.76, 8.645, 8.392], [5.968, 1.41, 9.872], [4.26, 4.495, 14.369], [8.089, 6.135, 5.754], [7.242, 4.876, 6.401], [6.209, 0.323, 14.046], [4.876, 2.312, 10.662], [5.3, 1.714, 12.147], [6.336, 0.711, 5.498], [4.109, 6.296, 11.548], [3.266, 3.795, 13.282], [6.229, 2.314, 7.538], [4.826, 9.557, 12.22], [4.12, 3.802, 15.826], [0.662, 1.818, 7.011], [0.393, 9.435, 6.404], [3.767, 2.085, 8.472], [6.037, 2.273, 5.94], [2.039, 2.406, 6.436], [8.977, 3.139, 8.209], [6.831, 1.205, 8.538], [0.912, 9.233, 12.145], [0.237, 0.528, 6.105], [6.647, 10.227, 7.917], [4.456, 2.57, 5.799], [3.451, 2.866, 7.055], [8.356, 8.944, 11.582], [1.895, 8.942, 5.962], [0.448, 3.677, 10.632], [9.952, 2.892, 6.926], [6.951, 3.549, 5.428], [3.434, 4.455, 7.337], [9.718, 8.455, 5.811], [8.378, 7.651, 6.346], [4.829, 3.909, 10.391], [1.873, 3.749, 9.749], [3.227, 8.516, 6.818], [7.45, 10.298, 11.841], [9.467, 0.609, 14.896], [1.122, 0.116, 12.992], [3.613, 6.975, 6.49], [5.791, 4.552, 13.872], [6.42, 5.946, 10.329], [6.135, 9.835, 6.42], [8.954, 6.224, 10.316], [0.512, 7.299, 9.256], [9.782, 9.077, 12.351], [0.296, 9.447, 8.017], [5.799, 5.492, 6.794], [7.428, 4.395, 13.799], [1.324, 9.426, 10.556], [1.972, 0.034, 23.671], [5.807, 8.788, 23.192], [4.458, 3.506, 21.364], [0.604, 0.038, 25.144], [4.155, 1.878, 19.357], [9.809, 1.783, 24.771], [1.971, 7.034, 23.67], [9.809, 8.782, 24.774], [1.398, 1.453, 16.548], [8.764, 3.104, 16.966], [6.937, 0.035, 21.452], [9.554, 0.118, 21.184], [5.852, 7.037, 25.15], [9.159, 8.83, 17.285], [8.664, 0.033, 25.199], [5.566, 5.272, 21.069], [3.084, 1.784, 23.387], [3.009, 3.577, 19.892], [0.74, 5.064, 15.964], [1.58, 1.753, 19.531], [0.604, 7.036, 25.144], [8.664, 3.534, 25.198], [4.556, 8.782, 24.775], [7.22, 7.034, 23.676], [6.967, 8.77, 19.488], [0.556, 5.29, 23.186], [10.783, 1.734, 21.104], [8.332, 1.784, 23.387], [1.854, 8.767, 19.611], [6.961, 7.052, 21.46], [10.87, 5.271, 20.979], [1.971, 3.534, 23.67], [8.089, 6.977, 19.68], [8.663, 7.033, 25.2], [5.852, 0.036, 25.148], [8.333, 5.285, 23.386], [4.458, 7.036, 21.299], [5.54, 1.791, 21.041], [8.334, 8.783, 23.388], [5.852, 3.536, 25.15], [4.556, 5.283, 24.776], [4.418, 0.086, 21.258], [1.702, 3.564, 21.475], [4.557, 1.782, 24.776], [8.226, 3.505, 19.846], [3.396, 7.17, 17.731], [0.557, 8.788, 23.187], [5.806, 5.288, 23.192], [8.159, 0.024, 17.506], [0.604, 3.535, 25.142], [3.411, 3.535, 25.198], [10.766, 8.696, 16.274], [6.943, 1.824, 19.533], [8.165, 0.134, 19.731], [6.974, 3.539, 21.504], [7.221, 0.033, 23.676], [9.659, 3.553, 21.268], [9.553, 4.89, 19.013], [3.198, 10.318, 17.734], [3.412, 0.033, 25.198], [2.939, 0.003, 19.815], [0.556, 1.789, 23.185], [3.085, 8.784, 23.384], [2.472, 3.52, 17.887], [9.808, 5.284, 24.772], [7.22, 3.534, 23.676], [5.805, 1.789, 23.192], [3.012, 7.061, 19.839], [1.683, 0.136, 21.518], [3.411, 7.034, 25.197], [5.631, 8.8, 21.098], [3.084, 5.284, 23.385], [9.493, 8.885, 19.191], [1.287, 4.813, 13.761], [7.772, 1.499, 15.915], [1.695, 6.908, 21.523], [3.898, 7.749, 13.102], [1.693, 5.403, 19.448], [4.571, 8.918, 15.101], [9.709, 1.737, 13.074], [7.826, 4.895, 12.293], [3.507, 0.814, 14.654], [0.409, 4.746, 11.817], [9.597, 6.842, 20.936], [10.798, 8.757, 21.044], [0.371, 2.704, 17.81], [7.938, 2.842, 13.926], [9.174, 5.224, 16.684], [4.332, 8.817, 19.553], [5.484, 0.604, 16.4], [9.483, 1.844, 19.36], [3.457, 5.945, 14.569], [0.854, 2.739, 13.915], [2.728, 5.371, 16.856], [8.121, 5.345, 14.869], [4.639, 8.853, 17.439], [4.207, 5.217, 19.519], [3.536, 1.839, 16.986], [7.001, 5.25, 19.551], [2.549, 1.812, 12.868], [1.011, -0.122, 15.279], [8.265, 7.08, 17.532]]}, "notes_on_the_results": {"known_limit": "Where our DFT code holds a lanthanide's 4f shell in the core, it uses pslibrary's PAW files with an added f projector. That projector was set by agreement with VASP, so a repeat in VASP isn't wholly independent. "}, "run_times": ["melt and quench of 2 cells with the learned potential PET-MAD, 64 runs (174 atoms): 2,765 to 5,926 s each on 4 vCPUs (AMD EPYC, Intel Xeon).", "r²SCAN relaxation in our DFT code, 128 runs (174 atoms): 174 to 1,104 s each on 16 vCPUs (AMD EPYC, Intel Xeon).", "HSE06 single point in our DFT code, 4 runs (174 atoms): 585 to 1,023 s each on 16 vCPUs (AMD EPYC, Intel Xeon)."]}